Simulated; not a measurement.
{"formula": "Hf4ZnAlC2", "space_group": "P-6m2", "property": "electric field gradients and quadrupole couplings", "method": {"name": "r²SCAN", "program": "dft", "known_error": "In our tests on 74 crystals, 83 quadrupole couplings of various elements lay typically 10% from the measured ones, and within 25% four times in five, though small ones can be far off."}, "notes": ["The gradients are for atoms at rest. Vzz is the tensor's principal value of largest size. A coupling is the size of eQVzz/h, for the isotope's tabulated quadrupole moment Q (Stone, IAEA, INDC(NDS)-0833, 2021). A site's number counts its element's sites in the structure's order.", "Spin–orbit coupling is left out, which can move the gradients at and beside Hf. In our tests it moved some heavy elements' by next to nothing, and Bi's in Bi₂Se₃ by over half."], "caution": "Some of these results are doubtful; see the notes after them.", "values": {"sites": {"Hf1": {"Vzz_1e21_V_per_m2": 8.57, "asymmetry": 0.0, "isotope": "177Hf", "quadrupole_coupling_size_MHz": 699, "highest_NQR_line_MHz": 150}, "Hf2": {"Vzz_1e21_V_per_m2": 11.5, "asymmetry": 0.0, "isotope": "177Hf", "quadrupole_coupling_size_MHz": 936, "highest_NQR_line_MHz": 201}, "Zn": {"Vzz_1e21_V_per_m2": -13.0, "asymmetry": 0.0, "isotope": "67Zn", "quadrupole_coupling_size_MHz": 38.4, "highest_NQR_line_MHz": 11.5}, "Al": {"Vzz_1e21_V_per_m2": -5.1, "asymmetry": 0.0, "Vzz_axis": "along c", "isotope": "27Al", "quadrupole_coupling_size_MHz": 18.1, "highest_NQR_line_MHz": 5.42}, "C": {"Vzz_1e21_V_per_m2": 0.28, "asymmetry": 0.0}}}, "structure": {"cell": {"a": 3.26, "c": 14.278}, "sites": [["Hf", "2g", 0, 0, 0.3365], ["Hf", "2h", "1/3", "2/3", 0.1604], ["Zn", "1a", 0, 0, 0], ["Al", "1d", "1/3", "2/3", 0.5], ["C", "2i", "2/3", "1/3", 0.2483]], "relaxed_in": "r²SCAN", "starting_structure": "a calculated one from the Open Quantum Materials Database"}, "ground_state": {"method": "r²SCAN", "program": "dft", "energy_above_hull_meV_per_atom": 68, "magnetic_order": "none"}, "notes_on_the_results": {"notes": ["By Löwdin's projections, Al's p orbital along the axis of Vzz holds 1.04 electrons, and the two across it 0.65 each on average. These counts move charge from anions to cations, so they compare only between sites with like neighbours, and to about 0.03 electron. In our tests such counts followed large changes of a gradient, but not always those of about 10%.", "At Hf1, Hf2, Zn and C, a coarser mesh of k-points may change the gradient by up to a quarter, or by 0.04 × 10²¹ V/m² where it is small."]}, "run_times": {"this_property": ["r²SCAN single point with electric field gradients (8 atoms, 3,750 k-points): 26 s on 16 vCPUs (AMD EPYC).", "r²SCAN single point with electric field gradients (8 atoms, 1,815 k-points): 50 s on 4 vCPUs (AMD EPYC).", "r²SCAN single point (8 atoms, 900 k-points): 40 s on 4 vCPUs (AMD EPYC).", "Together these used 13 vCPU-minutes."]}}